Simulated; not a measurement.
{"formula": "Rb2MnSiSe4", "space_group": "Fddd", "property": "magnetic ordering temperature, exchange couplings and magnons", "method": {"name": "r²SCAN+rVV10 fit to collinear orders' energies, with a classical Monte Carlo", "program": "The DFT code and UppASD 6.0.2", "known_error": "On insulators in our tests, it came within a quarter of the measured ordering temperature for 8 of 17, and was mostly too high."}, "notes": ["These values belong to the calculated collinear order, which may well not be the real one, and another order would have others.", "The couplings are from the energies of collinear orders, with the relaxed crystal held. 11 runs were made, in cells of up to 32 atoms. The k-meshes have 10 to 20 points.", "The model leaves out anisotropy, which can hold a collinear order against a small gain.", "The Curie–Weiss temperature is much rougher than an ordering temperature, and can have the wrong sign where couplings compete.", "A coupling's neighbours are the number of such pairs that an atom of its first site has, on average.", "With the same couplings, quantum spins S would have mean-field and Curie–Weiss temperatures (S + 1)/S times as large as these classical ones.", "For Cr, Mn, Fe and Ni, r²SCAN's couplings are about 1.2 to 2.2 times too strong (judging by Alaei et al., arXiv:2504.15764). Classical spins order too low, which partly hides that in the temperature.", "The remaining notes are on the crystal's structure and ground state.", "Without a U, the gap in r²SCAN+rVV10 of a compound with moments on an open d shell can be several times too narrow.", "r²SCAN+rVV10 can choose the wrong magnetic order, or give one to a crystal that really has none."], "caution": "Some of these results are doubtful; see the notes after them.", "values": {"neel_temperature_K": null, "mean_field_temperature_K": null, "curie_weiss_temperature_K": -48, "model_keeps_the_order": false, "magnon_bandwidth_meV": null, "mean_spins_with_what_they_induce_μB": {"Mn": 5.0}, "chief_couplings": [{"pair": "Mn–Mn", "distance_Å": 6.01, "neighbours": 2, "spins": "opposed", "J_meV": -3.87}, {"pair": "Mn–Mn", "distance_Å": 7.16, "neighbours": 4, "spins": "25% opposed", "J_meV": -0.09}, {"pair": "Mn–Mn", "distance_Å": 7.41, "neighbours": 4, "spins": "half opposed", "J_meV": -0.2}, {"pair": "Mn–Mn", "distance_Å": 8.32, "neighbours": 4, "spins": "75% opposed", "J_meV": -0.86}]}, "structure": {"origin_choice": 2, "cell": {"a": 6.008, "b": 13.545, "c": 24.499}, "sites": [["Rb", "16g", 0.125, 0.125, 0.3044], ["Mn", "8a", 0.125, 0.125, 0.125], ["Si", "8b", 0.125, 0.125, 0.625], ["Se", "32h", 0.0955, 0.2768, 0.8217]], "relaxed_in": "r²SCAN+rVV10", "starting_structure": "a calculated one from the Alexandria database"}, "ground_state": {"method": "r²SCAN+rVV10", "program": "dft", "energy_above_hull_meV_per_atom": 38, "magnetic_order": "antiferromagnetic"}, "notes_on_the_results": {"notes": ["They are fitted to E = −Σ J e·e over pairs of unit vectors, so a positive J favours parallel spins. There are 4 couplings, out to 8.3 Å, which take in those of longer bonds. The fit misses the energies by 0.01 meV per spin, where those energies span 11 meV per spin.", "All of one atom's couplings add up to: Mn +9.29 meV. In such a sum each counts as positive where it favours this order. In the model, parallel spins lie 11 meV per spin above this order, with the structure held.", "Cooled in UppASD, the model ends in a spiral or canted state, 0.46 meV per spin below this order. That gain is 9.0% of the cooled state's energy. In that state the Mn–Mn pairs at 8.32 Å that are parallel in this order have a mean cosine of −0.85, and the Mn–Mn pairs at 8.32 Å that are opposed in this order have a mean cosine of −0.80.", "In a classical Monte Carlo (UppASD) the cooled state orders at 20 K, against 39 K in mean field. Since that state isn't the collinear order that was calculated, neither of its temperatures is given as a value."]}, "run_times": {"this_property": ["r²SCAN+rVV10 single point, 9 runs (32 atoms, spin-polarised): from 12 s to 69 s (both of those: 12 k-points) on 16 vCPUs (Intel Xeon), summing to 4.2 min.", "r²SCAN+rVV10 single point, 2 runs (16 atoms, 20 k-points, spin-polarised): 34 to 48 s each on 4 vCPUs (Intel Xeon).", "UppASD, classical Heisenberg Monte Carlo temperature scan with the model's ground state (4 spins and 28 couplings per cell, supercells of some thousands of spins): 34 s on 16 vCPUs (AMD EPYC).", "Together these used 81 vCPU-minutes."]}}